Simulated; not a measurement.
{"property": "charge levels of a point defect", "host": "bulk 2H-WSe₂", "formula": "WSe2", "space_group": "P6_3/mmc", "defect": "O on a site of Se", "symbol": "O_Se", "method": "The defects' values and the gaps are calculated by DFT, and not measured. The main ones are the hybrid HSE06's, with r²SCAN's beside them where those were obtained. The program is the DFT code, a plane-wave PAW code, at 420 eV, with one mean-value k-point in each supercell. In every functional the cell is held at the measured lattice, and the host's sites and the distances between them are r²SCAN's. At each charge r²SCAN relaxed many starts in the small cell (sites, bonds made or broken, spins and random moves), and the best of those in the main cell. HSE06 then relaxed the best few at the charges that might be stable, with further starts where a carrier might settle on one atom. Charged cells have Kumagai and Oba's correction (Phys. Rev. B 89, 195205), by our own code, with the static permittivity. Band edges are the perfect crystal's in the same functional, a hybrid's from a coarse mesh plus r²SCAN's change to a fine one, and they aren't shifted to the measured gap. As a check of the size, r²SCAN's lowest structures were relaxed again in the large cell. There is no spin–orbit coupling, dispersion term or vibrational energy. Each run's spin is collinear and fixed. Open shells with no net spin were tried only on dangling bonds in a covalent crystal, or where some moments had turned over by themselves. Holes on separate anions were mostly tried only with parallel spins, so their net spin is undecided.", "known_error": "Against 60 measured levels of pairs, most of them in Si and none a deep one in an oxide, this method's HSE06 missed by 0.09 eV on average and by at most 0.42, so close levels or spins may be in the wrong order, and 14 of the 60 came out metastable or at or beyond a band's edge. Against 18 measured binding energies HSE06 missed by 0.21 eV on average and by at most 0.74, nearly always binding too strongly. Other functionals' values weren't checked against measurements. Levels in wide-gap oxides and nitrides are probably less sure, since they move with the share of exact exchange. The large cell moved about 95% of r²SCAN's levels and bindings by 0.09 eV or less, though it tends to move a layered host's further. Searching 61 defects again, with three times the random moves, found a lower state in HSE06 for 5 of them, by 0.2 to 0.5 eV, and at 7 of 183 stable charges.", "definitions": "Each charge has the lowest sites, shape and spin that were found for it, so a level may join states on unlike sites. Levels are thermodynamic. Stable charges, structures and unlabelled values are HSE06's. A level at or just beyond an edge is of a localised state, and may lie inside the real gap, above all where HSE06's is too narrow. Another functional's values are for the same charges, from its own valence band, and may lie outside its own gap. They're left out where no such state was obtained in it, or its lowest isn't counted. A state isn't counted if a carrier has over 30% of its weight spread on the far half of the atoms, so shallow, hydrogen-like levels are missing, and such a donor or acceptor shows as charged across the gap. Nor is one in which the host breaks down at an extreme charge, by joining its anions with more holes than the parts bring or by further atoms leaving their sites, though most that have a milder charge's shape do count, as do most pairs with v_O at +2. Such states weren't searched in full. A state's energy is its cell's less the perfect cell's, with its electrons exchanged at the valence band's top and no reservoir for its atoms. Its nearest atoms are in Å from its middle. An atom's moment is the spin in its share of the cell, which can be a neighbour's dangling bond's. A small v is a vacancy.", "notes_with_values_in_HSE06_unless_they_name_another_method": [], "band_gap_eV": {"HSE06": 1.45, "r2SCAN": 1.1}, "stable_charges_in_HSE06": [0], "charge_transition_levels": [], "states": [{"method": "HSE06", "charge": 0, "stable_for_fermi_levels_eV": [0.0, 1.45], "net_spin_μB": 0, "structure": "One O lies 0.69 Å from a 3-fold site of Se, with 3 W at 2.06 Å.", "energy_eV": {"HSE06": 4904.438}, "of_which_Kumagai_Oba_correction_eV": 0, "nearest_atoms": ["O 0.00 0.00 0.00", "W -1.54 -0.89 -1.04", "W 0.00 1.78 -1.04", "W 1.54 -0.89 -1.04", "Se 0.00 0.00 -2.82", "Se -3.20 -0.01 0.66", "Se 1.59 2.77 0.66", "Se -1.61 -2.77 0.66", "Se 3.20 -0.01 0.66", "Se 1.61 -2.77 0.66", "Se -1.60 2.78 0.66"]}], "search": {"charges_tried": [-2, -1, 0, 1, 2], "r2SCAN_relaxations_in_the_small_cell": 233, "r2SCAN_relaxations_in_the_main_cell": 5, "HSE06_relaxations": 1}, "host_crystal": {"lattice": "measured (Schutte et al., Journal of Solid State Chemistry, 1987, doi:10.1016/0022-4596(87)90057-0), with the atoms relaxed in r²SCAN", "primitive_cell_Å": ["3.2820 0.0000 0.0000", "-1.6410 2.8423 0.0000", "0.0000 0.0000 12.9600"], "atoms_Å": ["W 0.0000 1.8949 3.2400", "W 1.6410 0.9474 9.7200", "Se 0.0000 1.8949 8.0526", "Se 1.6410 0.9474 4.9074", "Se 1.6410 0.9474 1.5726", "Se 0.0000 1.8949 11.3874"], "static_permittivity_in_r2SCAN_xx_yy_zz": [14.7, 14.7, 6.8], "supercells": {"small": {"atoms": 72, "nearest_image_Å": 11.4}, "main": {"atoms": 120, "nearest_image_Å": 13.1, "matrix": [[0, -4, 0], [1, 0, 1], [-5, -3, 0]], "k_point": [0.23, 0.27, 0.25]}, "large": {"atoms": 240, "nearest_image_Å": 18.3}}}, "run_times": ["search of many r²SCAN relaxations, four at a time, in the small cell, 5 runs (72 atoms): 1,233 to 2,650 s each on 16 vCPUs (AMD EPYC).", "r²SCAN relaxation, in the main cell, 6 runs: 88 to 226 s each on 8 vCPUs (AMD EPYC).", "HSE06 band edges, in the primitive cell (6 atoms): 15 s on 32 vCPUs (AMD EPYC).", "r²SCAN band edges, in the primitive cell, 2 runs (6 atoms): 6 to 10 s each on 32 vCPUs (AMD EPYC).", "HSE06 relaxation, in the main cell, 2 runs: 8 to 9 s each on one H100.", "r²SCAN relaxation, in the large cell, 2 runs: 6 to 7 s each on one H100."]}